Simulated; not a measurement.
{"step": "TiI4* + H* → TiI3* + HI*", "covered_by": "H*, 24 in the cell, or 17.1 a nm²", "face": "Al₃Ti(110)", "about": "Part of a network of reactions for the thermal atomic layer deposition of Al3Ti on itself. The slab was cut from the crystal at rev-vdW-DF2's lattice (a = 3.833, c = 8.610 Å), and is 8.1 Å thick, with its lowest 57% of atoms held and Al outermost. In rev-vdW-DF2 it had the lowest surface energy of 23 endings of 9 low-index faces that aren't polar, each in its smallest cell, at chemical potentials midway between those of the film's equilibria with its two neighbouring solids. In rev-vdW-DF2's tests of this slab with Cl, CO and an adatom, a finer k-mesh than the energies' moved an energy of adsorption by up to 0.03 eV (1.9%), a wider cell (where the site was the same) by 0.007 eV (0.5%), and more held layers by 0.07 eV (4.5%), where the percentages are of those energies' mean size.", "method": "Plane-wave PAW DFT in our DFT code. rev-vdW-DF2 made the structures and vibrations, from starts that learned potentials proposed, and r²SCAN+rVV10, optB88-vdW and RPBE are single points on those structures. optB88-vdW is close kin to rev-vdW-DF2, so their agreement shows little. RPBE has no dispersion, so it binds large fragments too weakly, to the slab and to each other. A star marks what is adsorbed. Energies are electronic, with no zero-point energy unless they say so. PET-MAD ran with D3 dispersion. The slab is Al66Ti18, with its lowest 48 atoms held, in a cell of 1.40 nm² by 25 Å, with a dipole correction. Its k-mesh is 2×2 shifted for structures and 3×3 shifted for energies, which are extrapolated from a Gaussian smearing of 0.2 eV. Each energy had a search for lower electronic states. rev-vdW-DF2's also tested for a magnet, and the other methods have spin only where it found one. In a bond or a structure the slab's atoms are marked (s) and the layer's (l), and z is from the slab's highest atom under the layer alone. Atoms count as bonded within 1.22 times the sum of their covalent radii plus 0.1 Å, and hollows of different stacking aren't told apart. Wavenumbers are with the slab held still, so by the reduced mass the stretch of a bond to one of its atoms is too low, by up to about half where that atom is much the lighter. The layer is held still too, so the stretch of a heavy atom's bond to one of its light atoms can be several times too low. The layer's copies are spectators, and whatever the equation names is added to them. Every structure has that same count, which stay whole on the slab but are arranged anew, and its energy is taken against the layer alone, as its own search arranged it, which needn't be the lowest way. What is added can squeeze the spectators into the rest of a small cell, which can cost more than on a wide face at this coverage. Only a metal atom that is added, bare or in a complex, may bond to spectators, and not if one of its ligands is their like. Any other bond to one counts as another species, and so as another step. Whether such a layer would form, or last at a process's temperature, isn't tested here. Each reactant and product is at its lowest found, in a cell of its own with the whole layer. But TiI4* was sought by landing the free molecule, so a lower form may lie behind a barrier. A path may pass through such a form, and the values still count from the given one.", "the_layer_alone_in_rev-vdW-DF2": {"copies_by_their_bonds": {"H to 2 Al": 11, "H to 1 Al and 1 Ti": 8, "H to 2 Al and 1 Ti": 5}}, "search": "The learned potential PET-MAD began 36 scans and 80 guesses with the bonds half made, tried tops in 80 further arrangements of the spectators, and refined the lowest. DFT tried 1 of its lowest paths, and a lower one may exist. Moves between sites, of the spectators too, are taken to be faster than the step.", "known_errors": ["Against 15 barriers of small molecules on Ru, Rh, Ir and NiAl, derived from measurements (three are those of functionals that match molecular beams, one of them RPBE), the mean absolute error was 0.41 eV (46% of the mean size) in rev-vdW-DF2, 0.50 (55%) in r²SCAN+rVV10, 0.35 (39%) in optB88-vdW and 0.16 (18%) in RPBE. On average rev-vdW-DF2 put the 7 from the gas 0.56 eV (77%) too low, the 5 splittings on the surface 0.29 eV (31%) too low and the 3 recombinations 0.28 eV (22%) too high. In rev-vdW-DF2, 29 differences between them of over 0.2 eV (0.87 on average) were 58% off, and 86% had the right sign. So rev-vdW-DF2 missed our pass mark (0.2 eV and 25%, with differences under 50% off and 85% right in sign). RPBE met it. Trends between faces are barely tested. No measured case had a halogen, a precursor or a large ligand, or was on Mo or a silicide.", "In all 26 whole reactions that were checked against tabulated enthalpies (of metal halides, carbonyls and RuO₄), all four methods put the way from the gaseous precursor to the film too far uphill, by a mean 1.6 to 1.9 eV a molecule (47% to 57% of the mean size). Their spread doesn't show this error, and how it's shared among the steps is unknown.", "That check is of clean faces. Among spectators only two values were checked, water's binding among O on Ru and CO's barrier to burning among O on Rh (with 0.44 of a layer, against the measured 0.5), and the mean absolute error was 0.18 eV (20% of the mean size) in rev-vdW-DF2, 0.33 (37%) in r²SCAN+rVV10, 0.18 (21%) in optB88-vdW and 0.27 (30%) in RPBE. These are too few for a pass.", "A lower arrangement may exist. A fragment that is no step's reactant has seldom had such a start.", "Of 161 random states and tops on covered faces, a search twice as long from another seed found one lower by over 0.1 eV for 29 (18%), by 1.12 eV at most, and only a higher one for 25. It found one for 1 of the 2 that had none.", "In 14 random cases with no spin in the narrower cells, VASP's r²SCAN+rVV10 gave the saddles' heights over their two ends within 0.008 eV of this program's on average (1.0% of their mean size), and 0.04 eV at worst."], "outcome": "The top is a saddle that was converged on DFT's forces, with a negative curvature along its mode. DFT relaxations from its two sides gave the structures before and after it. Those could stop at 0.05 eV/Å, so either may be a shelf and no true minimum.", "top_above_the_reactants_eV": {"covered": {"rev-vdW-DF2": 1.41, "r²SCAN+rVV10": 1.52, "optB88-vdW": 1.42, "RPBE": 1.32, "range": "0.20 eV, 14% of their mean size (0.11 eV without RPBE)"}}, "rates": {"about": "By transition-state theory, at kT/h over the highest in free energy of the top and the two sides, with no tunnelling, diffusion or count of equivalent paths. Where two fragments meet, a constant is per site, and is to be multiplied by both coverages. The adsorbate's atoms vibrate harmonically on a rigid slab, with imaginary modes and those under 50 cm⁻¹ raised to that, which understates the entropy of what is loosely bound. They leave out the layer's own vibrations and the entropy of its arrangements. The products apart have no energy here, so no rise to them is counted.", "°C": [200, 300, 400], "forward": {"rev-vdW-DF2_zero_point_change_to_the_top_eV": -0.08, "rev-vdW-DF2_prefactor_over_the_top_at_300_°C_per_s": "8.6e+12", "log10_rate_constant_per_s": {"rev-vdW-DF2": [-1.3, 1.2, 3.0], "r²SCAN+rVV10": [-2.6, 0.2, 2.1], "optB88-vdW": [-1.5, 1.1, 2.9], "RPBE": [-0.3, 2.0, 3.7], "range": [2.3, 1.8, 1.6], "range_without_RPBE": [1.3, 1.0, 0.9]}}}, "in_rev-vdW-DF2": {"apart": {"TiI4*": "Ti to 3 Al; I to 2 Al (×2); I to 1 Al; Ti to a spectator's H", "H*": "H to 2 Al"}, "along_the_path": {"before": {"eV_against_the_top_on_the_structures_mesh": -1.25, "parting_Ti1–I4_Å": 2.95, "forming_I4–H6_Å": 3.25, "bonded": "Ti to 3 Al; I to 1 Al; I to 2 Al (×2); H to 2 Al; Ti to a spectator's H"}, "top": {"eV_against_the_top_on_the_structures_mesh": 0.0, "parting_Ti1–I4_Å": 5.34, "forming_I4–H6_Å": 1.82, "bonded": "Ti to 3 Al; I to 1 Al; I to 2 Al; Ti to a spectator's H"}, "after": {"eV_against_the_top_on_the_structures_mesh": -0.01, "parting_Ti1–I4_Å": 5.52, "forming_I4–H6_Å": 1.73, "bonded": "Ti to 3 Al; I to 1 Al; I to 2 Al; Ti to a spectator's H"}}, "at_the_top": {"bonds_to_the_slab_Å": {"Ti1–Al(s)": [2.64, 2.68, 3.17], "I2–Al(s)": [2.71], "I5–Al(s)": [2.96, 3.17]}, "own_bonds_Å": {"Ti1–I2": 2.75, "Ti1–I3": 2.59, "Ti1–I5": 2.74, "I4–H6": 1.82}, "bader_charge_e": -0.96, "bader_charges_e": {"Ti1": 1.06, "I2": -0.6, "I3": -0.47, "I4": -0.17, "I5": -0.55, "H6": -0.23}, "work_function_eV": {"the_layer_alone": 4.11, "with_it": 4.5}, "wavenumbers_cm-1": "38i 20 28 29 35 39 48 64 66 73 94 110 224 256 273 393 514 697", "to_the_nearest_spectators_Å": ["Ti1–H(l) 1.97", "I2–H(l) 3.08", "H6–H(l) 3.10"], "structure_Å": "Ti1 0.00 0.00 2.04; I2 1.45 1.86 3.44; I3 0.62 -2.28 3.10; I4 4.85 -1.96 3.08; I5 -2.69 0.26 2.45; H6 5.33 -1.32 1.45; Al(s) -1.22 -0.73 -0.18; Al(s) 1.25 2.66 0.86; Al(s) 1.56 -0.66 -0.03; Al(s) -3.97 -0.51 -0.12; H(l) -0.06 1.39 0.65; H(l) 2.75 3.51 1.18; H(l) 6.82 -3.32 -0.39"}}, "notes": ["The clean face's top is no saddle."], "doubts": ["Some of these results are doubtful; see the notes after them."], "notes_on_the_results": {"doubts": ["TiI4*, with the layer, moves an atom of the slab by about 1.64 Å, so it doesn't simply lie on the face as that was cut.", "In rev-vdW-DF2 1 of 6 starts of TiI4* didn't stay as they were. The lowest of those became TiI3* + I*, 0.12 eV below the given state, which may be short-lived.", "On PET-MAD 11 of 56 starts of TiI4* broke up, so it may split where it reaches the slab, as most of those starts put it in a ready hole in the layer. Its state is only the lowest that stayed whole.", "TiI4* on the clean face has a moment in r²SCAN+rVV10 that differs from rev-vdW-DF2's by over 2 μB, so that energy may include the slab's own magnetism.", "The top, with the layer, moves an atom of the slab by about 1.57 Å, so it doesn't simply lie on the face as that was cut."]}, "run_times": ["a search for a fragment's layers with the learned potential PET-MAD (117 atoms): 3,284 s on 16 vCPUs (AMD EPYC).", "anneals by molecular dynamics, and relaxations with a learned potential, and not DFT (108 atoms): 107 s on one shared H100.", "relaxations with a learned potential, and not DFT (108 atoms): 2 s on one shared H100.", "rev-vdW-DF2 relaxation of a slab in our DFT code, 5 runs (108 atoms): 65 to 246 s each on 16 vCPUs (AMD EPYC, Intel Xeon).", "rev-vdW-DF2 single point on a slab in our DFT code, with a search for lower electronic states, 4 runs (108 to 114 atoms): 61 to 308 s each on 16 vCPUs (AMD EPYC, Intel Xeon).", "a search for a fragment's poses with the learned potential PET-MAD (89 atoms): 531 s on 16 vCPUs (AMD EPYC).", "a search for a step's saddles with the learned potential PET-MAD, 2 runs (90 to 114 atoms): 2,501 to 5,313 s each on 16 vCPUs (AMD EPYC, Intel Xeon).", "a search for a fragment's poses among spectators with the learned potential PET-MAD (113 atoms): 1,133 s on 16 vCPUs (Intel Xeon).", "rev-vdW-DF2 search for a saddle and its ends in our DFT code, with the learned potential PET-MAD choosing the steps (114 atoms): 649 s on 16 vCPUs (Intel Xeon).", "r²SCAN+rVV10 single point on a slab in our DFT code, with a search for lower electronic states, 2 runs (108 to 114 atoms): 105 to 235 s each on 16 vCPUs (AMD EPYC, Intel Xeon).", "optB88-vdW single point on a slab in our DFT code, with a search for lower electronic states, 2 runs (108 to 114 atoms): 50 to 57 s each on 16 vCPUs (AMD EPYC).", "RPBE single point on a slab in our DFT code, with a search for lower electronic states, 2 runs (108 to 114 atoms): 63 to 67 s each on 16 vCPUs (Intel Xeon).", "rev-vdW-DF2 force constants of an adsorbate by finite differences in our DFT code (114 atoms): 589 s on 16 vCPUs (Intel Xeon)."]}